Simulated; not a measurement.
{"formula": "Bi2MgS4", "space_group": "C2/m", "property": "spin–orbit splittings at the band edges", "method": {"name": "r²SCAN with spin–orbit coupling", "program": "dft", "known_error": "In our tests on 11 semiconductors with no atom heavier than tellurium, r²SCAN's split-off energies were typically 5% under the measured ones (in Carrier and Wei, arXiv:cond-mat/0403409), while its gaps are usually too narrow, and its spin splittings have had only one test against measurement (Sakano et al., arXiv:1205.3005)."}, "notes": ["The bands, and so the gap, were made self-consistent with spin–orbit coupling, with no atom moved.", "The crystal has an inversion, which with time reversal keeps every level twofold, so no band's spins are split.", "Coordinates of k are in the reciprocal axes of the conventional cell.", "The remaining notes are on the crystal's structure and ground state.", "Without spin–orbit coupling, the gap in r²SCAN of a compound of Pb, Bi or Po can be far wider than the real one, as it is in PbTe and Bi₂Te₃.", "With spin–orbit coupling a gap in r²SCAN is usually too narrow, so it needn't be nearer the real one than the gap without."], "structure": {"cell": {"a": 12.774, "b": 3.919, "c": 15.033, "beta": 114.83}, "sites": [["Bi", "4i", 0.222, 0, 0.37], ["Bi", "4i", 0.3532, 0, 0.1367], ["Mg", "2a", 0, 0, 0], ["Mg", "2c", 0, 0, 0.5], ["S", "4i", 0.0099, 0, 0.1717], ["S", "4i", 0.1659, 0, 0.6766], ["S", "4i", 0.3441, 0, 0.9605], ["S", "4i", 0.3936, 0, 0.5476]], "relaxed_in": "r²SCAN", "starting_structure": "a calculated one from the Open Quantum Materials Database"}, "values": {"r²SCAN_gap_without_the_coupling_eV": 1.98, "r²SCAN_gap_with_the_coupling_eV": 1.45, "valence_top_at": "near k = (0.01, 0.1, 0.49)", "conduction_bottom_at": "near k = (0.67, 0, 0)", "valence_spin_splitting_meV": 0, "valence_spin_splitting_coefficient_α_eV_Å": 0, "conduction_spin_splitting_meV": 0, "conduction_spin_splitting_coefficient_α_eV_Å": 0}, "ground_state": {"method": "r²SCAN", "program": "dft", "energy_above_hull_meV_per_atom": 0, "magnetic_order": "none"}, "notes_on_the_results": {"notes": ["Without the coupling, neither edge is a threefold level that lies clear of the other bands, so no split-off energy is given."]}, "run_times": {"this_property": ["r²SCAN+SOC single point with band energies (14 atoms, 36 k-points, with a search for the band edges over many further k-points): 26 s on 16 vCPUs (AMD EPYC)."]}}